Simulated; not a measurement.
{"formula": "CrSnV3Te8", "space_group": "R3m", "property": "band gap", "method": {"name": "HSE06, without phonons or spin–orbit coupling", "program": "dft", "known_error": "In our tests HSE06 left no gap in two magnets that are measured to have one of about 1 eV or more."}, "notes": ["The calculation keeps the crystal's symmetry, so it could miss a gap that needs orbitals or charges to order, or atoms to pair.", "The remaining notes are on the crystal's structure and ground state.", "r²SCAN+rVV10 can give a metal moments that are too large, or that the real one lacks, and can choose the wrong order."], "structure": {"cell": {"a": 7.912, "c": 20.132}, "sites": [["Cr", "3a", 0, 0, 0], ["Sn", "3a", 0, 0, 0.3695], ["V", "9b", 0.14, 0.86, 0.8373], ["Te", "3a", 0, 0, 0.2293], ["Te", "3a", 0, 0, 0.7451], ["Te", "9b", 0.1497, 0.8503, 0.0939], ["Te", "9b", 0.1719, 0.8281, 0.5891]], "relaxed_in": "r²SCAN+rVV10", "starting_structure": "a calculated one, made by putting other elements into a structure from the Materials Project or the Crystallography Open Database and relaxing it with the learned potential PET-OMat"}, "values": {"band_gap_eV": 0.0}, "ground_state": {"method": "r²SCAN+rVV10", "program": "dft", "energy_above_hull_meV_per_atom": 47, "band_gap_eV": 0.0, "band_gap_with_spin_orbit_eV": 0.0, "magnetic_order": "ferromagnetic"}, "notes_on_the_results": {"notes": ["It isn't counted as a half-metal in HSE06: the majority spin has a gap of 0.18 eV, but the Fermi level lies at or beyond its lower edge."]}, "run_times": {"this_property": ["HSE06 single point with band energies (13 atoms, 50 k-points, bands at 5 k-points, spin-polarised): 2.9 min on 16 vCPUs (AMD EPYC).", "HSE06 single point with band energies (13 atoms, 50 k-points, bands at 5 k-points, spin-polarised): 1.9 min on 32 vCPUs (AMD EPYC).", "PBEsol+U single point, 8 runs (13 atoms, 2×2×2 k-mesh, spin-polarised): 10 to 34 s each on 4 vCPUs (AMD EPYC), summing to 3.1 min.", "PBEsol+U search for the lowest filling of the orbitals (13 atoms, 2×2×2 k-mesh, spin-polarised, light settings): 4.2 min on 4 vCPUs (AMD EPYC).", "Together these used 2.3 vCPU-hours."]}}